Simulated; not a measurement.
{"formula": "Sr2MgMoO6", "space_group": "I4/m", "property": "large polarons", "method": {"name": "r²SCAN, by Fröhlich's model and Feynman's solution of it, from the band masses, the Born charges and the vibrations at Γ", "program": "dft", "known_error": "In our tests on six simple semiconductors and halides, the electrons' coupling lay within 20% of the value that follows from measurements in five (listed by Devreese, arXiv:cond-mat/0004497) and was half of it in CuCl (whose measured phonon we took from memory), and holes, edges of d or f bands and compounds of Pb, Bi or Po weren't tested."}, "notes": ["Masses are in electron masses, at the polar phonons' energy from each band edge, and α is the Fröhlich coupling. The model leaves out short-range forces, which can trap a carrier whatever its α.", "Here k is in the reciprocal vectors of the cell that is given.", "The remaining notes are on the crystal's structure and ground state.", "A measured crystal that otherwise matches it is reported with a distortion to a lower symmetry, which the calculated one lacks.", "The gap in r²SCAN is typically 20 to 30% too narrow, by our tests."], "structure": {"cell": {"a": 5.559, "c": 7.959}, "sites": [["Sr", "4d", 0, 0.5, 0.25], ["Mg", "2a", 0, 0, 0], ["Mo", "2b", 0, 0, 0.5], ["O", "4e", 0, 0, 0.259], ["O", "8h", 0.2239, 0.2946, 0]], "relaxed_in": "r²SCAN", "starting_structure": "a measured one from the Crystallography Open Database"}, "values": {"electron_frohlich_coupling": 3.17, "electron_polaron_binding_meV": 230, "electron_polaron_mass_m_e": 2.9, "hole_frohlich_coupling": 4.64, "hole_polaron_binding_meV": 343, "hole_polaron_mass_m_e": null, "mean_longitudinal_polar_phonon_meV": 69}, "ground_state": {"method": "r²SCAN", "program": "dft", "energy_above_hull_meV_per_atom": 0, "magnetic_order": "none"}, "notes_on_the_results": {"notes": ["ε∞ is 4.42 and ε₀ is 23.4, and 1/ε∞ − 1/ε₀, as a mean over directions, is 0.184. The longitudinal polar modes that screen most lie between 47 and 95 meV.", "Electrons, at the zone-boundary point k = (0.5, 0.5, 0): the conductivity mass is 1.3, and α uses ⟨√m⟩² = 1.4. Summed over the polar modes, α is 3.17, and with a mean phonon of 69 meV the length √(ħ/2mω) is 6.2 Å. The polaron is bound by 230 meV, and its mass is 2.9. With the band's anisotropy, the coupling adds to the polaron's mass, to first order, as α = 3.73 would in a round band. By direction and band, the masses run from about 0.84 to 5.8 or more, so one mass stands for them only roughly. Another valley at the zone-boundary point k = (0, 0, 1), 0.06 eV further from the gap, is left out.", "Holes, at a point near k = (0.18, 0.19, 0): the conductivity mass is 2.3, and α uses ⟨√m⟩² = 3.1. Summed over the polar modes, α is 4.64, and with a mean phonon of 69 meV the length √(ħ/2mω) is 4.2 Å. The polaron is bound by 343 meV, and its mass is 15. With the band's anisotropy, the coupling adds to the polaron's mass, to first order, as α = 6.48 would in a round band. By direction and band, the masses run from about 1.2 to 40 or more, so one mass stands for them only roughly. The polaron's mass counts as no value, since at so strong a coupling it rises steeply with any error in α, and the carrier may trap itself. Many carriers would lie further from the edge than the band was followed, so the conductivity mass and the polaron's mass are rough. Another valley at a point near the zone-boundary point k = (0, 0, 1), 0.08 eV further from the gap, is left out. At the zone-boundary point k = (0.5, 0.5, 0) the valence bands are within 0.02 eV of this edge, which a parabola with that conductivity mass wouldn't be, so the holes' values are rough.", "Each band within 0.12 eV of an edge is calculated out to 0.4 Å⁻¹ from it, and interpolated smoothly between the calculated directions. The conductivity mass is from the carriers' mean squared speed in those bands, by Boltzmann's weights. Their kT is set to two fifths of the phonons' energy, so that a parabolic band's current would be carried at that energy.", "For the coupling and the range of masses, a band is taken as a parabola in each direction, which understates α and the polaron's mass where it flattens further out. Where it doesn't reach the phonons' energy, the parabola is fitted where it comes nearest to that, and is rough. In the coupling, a split-off band counts by its Boltzmann factor at 300 K, or is left out if it's over 0.04 eV away and flat in some direction. A polaron's mass is the conductivity mass times the factor that Feynman's whole solution gives for the ellipsoid that best fits its band.", "The remaining notes are on the crystal's structure and ground state.", "The crystal's relaxation began in space group P-1 with 10 atoms in the primitive cell, and ended within 0.03 Å of the higher symmetry of space group I4/m."]}, "run_times": {"this_property": ["r²SCAN DFPT Γ-point phonons, permittivity and Born charges with their ground state (10 atoms, 5×5×5 k-mesh, further k-points of its own for the field's response): 34 s on 16 vCPUs (AMD EPYC).", "r²SCAN single point with band energies, 2 runs (10 atoms, 4×4×4 k-mesh): 9 s (bands at 189 k-points) and 9 s (bands at 393 k-points) on 16 vCPUs (AMD EPYC).", "r²SCAN single point with band energies, 7 runs (10 atoms, 4×4×4 k-mesh): from 6 s (bands at 14 k-points) to 17 s (bands at 30 k-points) on 4 vCPUs, summing to 61 s.", "Together these used 18 vCPU-minutes."]}}